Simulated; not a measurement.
{"formula": "HfTiRh", "space_group": "I4mm", "property": "orbital make-up of the electronic states", "method": {"name": "r²SCAN, with Löwdin's projections of the states", "program": "our DFT code", "known_error": "In our tests on 61 crystals, our DFT code and VASP agreed within 0.05 eV on a centre and 1 point on a share nine times in ten, but another choice of orbitals often changes a share by 10 to 60% of itself, and typically moves a centre by 0.1 eV, or by 0.3 for an early metal's d and 0.7 for a metal's p."}, "notes": ["Our DFT code projects the states on free atoms' orbitals, made orthogonal by Löwdin's method, and our own script averages over energy, so counts and shares are approximate.", "A shell's centre is the mean energy of the middle 80% of its filled states, over all its element's atoms, and its marks are the means around their 10% and 90% points. Its count includes its share of the bonds, so a formally empty shell has one too.", "Energies are from the Fermi level, and states are counted down to −12 eV, or −17 for Hf 5d and Ti 3d. A shell may have gaps between its marks, so its centre is a mean and needn't be a level. Weight in a distant band can pull a mark far out, and the centre too.", "Densities of states are of both spins, and are converged to about 5%, except beside narrow peaks and in dips. Those at the Fermi level are averaged over about 0.1 eV, so beside a steep edge they take in its tail.", "The rest of the states lies in shells that aren't named, such as most elements' outer s, or in no orbital, as between the atoms. Most metals' empty p shells aren't projected on, so their neighbours' counts and shares take in part of that weight.", "These states are calculated without spin–orbit coupling, which would split Hf 5d."], "values": {"filled_shells": {"Hf 5d": {"electrons_per_atom": 3.1, "centre_eV": -2.07, "lower_mark_eV": -4.4, "upper_mark_eV": -0.5}, "Ti 3d": {"electrons_per_atom": 2.8, "centre_eV": -1.62, "lower_mark_eV": -4.0, "upper_mark_eV": -0.4}, "Rh 4d": {"electrons_per_atom": 8.3, "centre_eV": -3.32, "lower_mark_eV": -4.5, "upper_mark_eV": -1.8}}, "states_at_the_fermi_level_per_eV_per_atom": 0.58, "mean_states_per_eV_per_atom_in_ranges_from_the_fermi_level": {"−1.5 to 0 eV": 0.92, "−0.3 to 0 eV": 0.54, "0 to 0.3 eV": 0.69, "0 to 1.5 eV": 1.11}, "shares_at_the_fermi_level_percent": {"Ti 3d": 34, "Rh 4d": 26, "Hf 5d": 25, "the rest": 15}, "states_at_the_fermi_level_per_eV_per_atom_of_its_element": {"Hf 5d": 0.43, "Ti 3d": 0.58, "Rh 4d": 0.46}}, "structure": {"cell": {"a": 3.15, "c": 10.22}, "sites": [["Hf", "2a", 0, 0, 0], ["Ti", "2a", 0, 0, 0.3167], ["Rh", "2a", 0, 0, 0.6664]], "relaxed_in": "r²SCAN", "starting_structure": "a calculated one from the Open Quantum Materials Database"}, "ground_state": {"method": "r²SCAN", "program": "our DFT code", "energy_above_hull_meV_per_atom": 28, "magnetic_order": "none"}, "notes_on_the_results": {"notes": ["Within 1.5 eV of the Fermi level the density of states, per eV and atom and averaged over about 0.1 eV, is highest (2.45) at +1.35 eV. Within 1.5 eV of the Fermi level it is lowest (0.49) at the lower end of that range."]}, "run_times": {"this_property": ["Our DFT code, r²SCAN single point with density of states (3 atoms, 12×12×12 k-mesh, 22×22×22 k-mesh for the density of states): 76 s on 4 vCPUs (Intel Xeon)."]}}